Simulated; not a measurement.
{"formula": "ScSi", "space_group": "Cmcm", "property": "cell", "units": {"volume": "Å³ per atom", "a": "Å", "b": "Å", "c": "Å"}, "notes": ["A calculated cell leaves out zero-point and thermal expansion, unless its method names them.", "The starting structure is a calculated one from the Materials Project, with 4 atoms in the primitive cell.", "A method without structure_from relaxed the crystal itself. Its time sums all of its runs on this crystal, with any search of magnetic orders. A method with structure_from starts from that ground state, whose runs its time leaves out, and so does one with relaxed_again_from, which then relaxes the crystal by its own method. Runs on elements and free atoms, which many crystals share, are mostly left out too. Machines differ, so like runs' times can differ severalfold. K-points are counted before symmetry."], "calculated": {"learned potentials": [{"method": "MACE-MPA-0 (a learned potential that was trained on PBE), at its own relaxed structure and not DFT's", "program": "UPET 0.3.1; MACE 0.3.16; ASE 3.30", "calculation": "a look by learned potentials", "values": {"volume": 18.02}, "vCPU_hours": 0.27, "longest_run": "The learned potentials MACE-MPA-0, PET-MAD, PET-OMat and PET-OMATPES, relaxation in each (42 atoms): 37 s on 4 vCPUs (AMD EPYC)", "time_is_shared_with": ["PET-MAD", "PET-OMATPES", "PET-OMat"]}, {"method": "PET-MAD (a learned potential that was trained on r²SCAN), at its own relaxed structure and not DFT's", "program": "UPET 0.3.1; MACE 0.3.16; ASE 3.30", "calculation": "a look by learned potentials", "values": {"volume": 18.02}, "vCPU_hours": 0.27, "longest_run": "The learned potentials MACE-MPA-0, PET-MAD, PET-OMat and PET-OMATPES, relaxation in each (42 atoms): 37 s on 4 vCPUs (AMD EPYC)", "time_is_shared_with": ["PET-OMATPES", "PET-OMat", "MACE-MPA-0"]}, {"method": "PET-OMat (a learned potential that was trained on PBE), at its own relaxed structure and not DFT's", "program": "UPET 0.3.1; MACE 0.3.16; ASE 3.30", "calculation": "a look by learned potentials", "values": {"volume": 18.17}, "vCPU_hours": 0.27, "longest_run": "The learned potentials MACE-MPA-0, PET-MAD, PET-OMat and PET-OMATPES, relaxation in each (42 atoms): 37 s on 4 vCPUs (AMD EPYC)", "time_is_shared_with": ["PET-MAD", "PET-OMATPES", "MACE-MPA-0"]}, {"method": "PET-OMATPES (a learned potential that was trained on r²SCAN), at its own relaxed structure and not DFT's", "program": "UPET 0.3.1; MACE 0.3.16; ASE 3.30", "calculation": "a look by learned potentials", "values": {"volume": 18.15}, "vCPU_hours": 0.27, "longest_run": "The learned potentials MACE-MPA-0, PET-MAD, PET-OMat and PET-OMATPES, relaxation in each (42 atoms): 37 s on 4 vCPUs (AMD EPYC)", "time_is_shared_with": ["PET-MAD", "PET-OMat", "MACE-MPA-0"]}], "the local density approximation": [{"method": "LDA", "program": "our DFT code", "values": {"volume": 17.17, "a": 3.909, "b": 9.732, "c": 3.61}, "vCPU_hours": 0.09, "longest_run": "Our DFT code, LDA relaxation (4 atoms, 3,234 k-points, 5 steps): 12 s on 16 vCPUs (Intel Xeon)"}], "GGAs": [{"method": "AM05", "program": "VASP 6.6.1", "values": {"volume": 17.6, "a": 3.943, "b": 9.821, "c": 3.637}}, {"method": "BLYP", "program": "our DFT code", "values": {"volume": 18.81, "a": 4.053, "b": 10.002, "c": 3.712}, "vCPU_hours": 0.079, "longest_run": "Our DFT code, BLYP relaxation (4 atoms, 2,816 k-points, 5 steps): 10 s on 16 vCPUs (Intel Xeon)"}, {"method": "PBE", "program": "VASP 6.6.1", "values": {"volume": 18.15, "a": 3.994, "b": 9.909, "c": 3.668}}, {"method": "PBE", "program": "our DFT code", "values": {"volume": 18.15, "a": 3.994, "b": 9.91, "c": 3.669}, "vCPU_hours": 0.079, "longest_run": "Our DFT code, PBE relaxation (4 atoms, 2,880 k-points, 5 steps): 10 s on 16 vCPUs (Intel Xeon)"}, {"method": "PBEsol", "program": "our DFT code", "values": {"volume": 17.64, "a": 3.948, "b": 9.822, "c": 3.639}, "vCPU_hours": 0.074, "longest_run": "Our DFT code, PBEsol relaxation (4 atoms, 2,940 k-points, 6 steps): 9 s on 16 vCPUs (AMD EPYC)"}, {"method": "PBEsol", "program": "VASP 6.6.1", "values": {"volume": 17.64, "a": 3.948, "b": 9.823, "c": 3.64}}, {"method": "revPBE", "program": "our DFT code", "values": {"volume": 18.47, "a": 4.02, "b": 9.967, "c": 3.687}, "vCPU_hours": 0.13, "longest_run": "Our DFT code, revPBE relaxation (4 atoms, 2,880 k-points, 5 steps): 21 s on 16 vCPUs (AMD EPYC)"}, {"method": "RPBE", "program": "our DFT code", "values": {"volume": 18.58, "a": 4.03, "b": 9.987, "c": 3.694}, "vCPU_hours": 0.076, "longest_run": "Our DFT code, RPBE relaxation (4 atoms, 2,880 k-points, 5 steps): 9 s on 16 vCPUs (AMD EPYC)"}], "GGAs with dispersion forces": [{"method": "BEEF-vdW", "program": "VASP 6.6.1", "values": {"volume": 17.99, "a": 3.984, "b": 9.879, "c": 3.658}}, {"method": "optB86b-vdW", "program": "VASP 6.6.1", "values": {"volume": 17.9, "a": 3.972, "b": 9.863, "c": 3.656}}, {"method": "optB88-vdW", "program": "VASP 6.6.1", "values": {"volume": 18.1, "a": 3.991, "b": 9.89, "c": 3.669}}, {"method": "PBE+D3", "program": "our DFT code", "values": {"volume": 17.46, "a": 3.936, "b": 9.789, "c": 3.626}, "vCPU_hours": 0.11, "longest_run": "Our DFT code, PBE+D3 relaxation (4 atoms, 3,240 k-points, 6 steps): 16 s on 16 vCPUs (Intel Xeon)"}, {"method": "rev-vdW-DF2", "program": "VASP 6.6.1", "values": {"volume": 17.92, "a": 3.973, "b": 9.865, "c": 3.657}}, {"method": "revPBE+D3", "program": "our DFT code", "values": {"volume": 17.15, "a": 3.91, "b": 9.733, "c": 3.604}, "vCPU_hours": 0.11, "longest_run": "Our DFT code, revPBE+D3 relaxation (4 atoms, 3,234 k-points, 6 steps): 16 s on 16 vCPUs (Intel Xeon)"}, {"method": "rVV10", "program": "VASP 6.6.1", "values": {"volume": 18.2, "a": 4, "b": 9.907, "c": 3.674}}, {"method": "vdW-DF-cx", "program": "VASP 6.6.1", "values": {"volume": 17.78, "a": 3.96, "b": 9.845, "c": 3.649}}, {"method": "vdW-DF2", "program": "VASP 6.6.1", "values": {"volume": 18.91, "a": 4.061, "b": 10.011, "c": 3.721}}, {"method": "vdW-DF3-opt2", "program": "VASP 6.6.1", "values": {"volume": 17.84, "a": 3.967, "b": 9.852, "c": 3.652}}], "meta-GGAs": [{"method": "LAK", "program": "VASP 6.6.1", "values": {"volume": 18.21, "a": 4.011, "b": 9.917, "c": 3.663}}, {"method": "MS2", "program": "VASP 6.6.1", "values": {"volume": 17.97, "a": 4.002, "b": 9.864, "c": 3.643}}, {"method": "revTPSS", "program": "VASP 6.6.1", "values": {"volume": 17.8, "a": 3.961, "b": 9.853, "c": 3.647}}, {"method": "r²SCAN", "program": "our DFT code", "values": {"volume": 18.08, "a": 3.992, "b": 9.892, "c": 3.663}, "vCPU_hours": 0.16, "longest_run": "Our DFT code, r²SCAN relaxation (4 atoms, 2,880 k-points, 5 steps): 33 s on 4 vCPUs (Intel Xeon Platinum 8488C)"}, {"method": "r²SCAN", "program": "VASP 6.6.1", "values": {"volume": 18.07, "a": 3.993, "b": 9.89, "c": 3.662}}, {"method": "r²SCAN", "program": "ABINIT 10.8.3", "values": {"volume": 18.1, "a": 3.995, "b": 9.894, "c": 3.663}}, {"method": "r²SCAN+D3", "program": "our DFT code", "values": {"volume": 17.77, "a": 3.967, "b": 9.837, "c": 3.644}, "vCPU_hours": 0.14, "longest_run": "Our DFT code, r²SCAN+D3 relaxation (4 atoms, 2,940 k-points, 5 steps): 21 s on 16 vCPUs (AMD EPYC)"}, {"method": "r²SCAN+D4", "program": "our DFT code", "values": {"volume": 17.91, "a": 3.977, "b": 9.86, "c": 3.653}, "vCPU_hours": 0.18, "longest_run": "Our DFT code, r²SCAN+D4 relaxation (4 atoms, 2,880 k-points, 5 steps): 13 s on 16 vCPUs (Intel Xeon)"}, {"method": "r²SCAN+rVV10", "program": "our DFT code", "values": {"volume": 17.97, "a": 3.983, "b": 9.873, "c": 3.657}, "vCPU_hours": 0.11, "longest_run": "Our DFT code, r²SCAN+rVV10 relaxation (4 atoms, 2,880 k-points, 5 steps): 14 s on 16 vCPUs (Intel Xeon)"}, {"method": "SCAN", "program": "VASP 6.6.1", "values": {"volume": 17.97, "a": 3.987, "b": 9.879, "c": 3.651}}], "hybrid functionals": [{"method": "B3LYP", "program": "our DFT code", "values": {"volume": 18.4, "a": 4.027, "b": 9.938, "c": 3.678}, "vCPU_hours": 1.5, "longest_run": "Our DFT code, B3LYP relaxation (4 atoms, 384 k-points, 6 steps): 5.1 min on 16 vCPUs (Intel Xeon)"}, {"method": "HSE06", "program": "our DFT code", "values": {"volume": 17.98, "a": 3.988, "b": 9.878, "c": 3.651}, "vCPU_hours": 1.2, "longest_run": "Our DFT code, HSE06 relaxation (4 atoms, 384 k-points, 4 steps): 3.9 min on 16 vCPUs (AMD EPYC)"}, {"method": "HSE06", "program": "VASP 6.6.1", "values": {"volume": 17.97, "a": 3.996, "b": 9.854, "c": 3.651}}, {"method": "HSE06+D3", "program": "our DFT code", "values": {"volume": 17.13, "a": 3.917, "b": 9.73, "c": 3.596}, "vCPU_hours": 1.1, "longest_run": "Our DFT code, HSE06+D3 relaxation (4 atoms, 384 k-points, 6 steps): 3.7 min on 16 vCPUs (Intel Xeon)"}, {"method": "HSEsol", "program": "our DFT code", "values": {"volume": 17.61, "a": 3.957, "b": 9.813, "c": 3.629}, "vCPU_hours": 1.7, "longest_run": "Our DFT code, HSEsol relaxation (4 atoms, 384 k-points, 6 steps): 5.8 min on 16 vCPUs (AMD EPYC)"}, {"method": "PBE0", "program": "our DFT code", "values": {"volume": 17.92, "a": 3.986, "b": 9.866, "c": 3.646}, "vCPU_hours": 1.3, "longest_run": "Our DFT code, PBE0 relaxation (4 atoms, 384 k-points, 6 steps): 4.3 min on 16 vCPUs (AMD EPYC)"}, {"method": "r²SCAN0", "program": "our DFT code", "values": {"volume": 17.91, "a": 3.984, "b": 9.87, "c": 3.645}, "vCPU_hours": 1.2, "longest_run": "Our DFT code, r²SCAN0 relaxation (4 atoms, 384 k-points, 4 steps): 3.9 min on 16 vCPUs (Intel Xeon)"}, {"method": "r²SCANh", "program": "our DFT code", "values": {"volume": 18.01, "a": 3.99, "b": 9.881, "c": 3.655}, "vCPU_hours": 1.0, "longest_run": "Our DFT code, r²SCANh relaxation (4 atoms, 384 k-points, 4 steps): 3.1 min on 16 vCPUs (AMD EPYC)"}]}, "without_a_value": [{"methods": ["r²SCAN-L in VASP"], "why": "Our set-up doesn't run it."}, {"methods": ["OFR2 in VASP"], "why": "Our set-up doesn't run it."}]}